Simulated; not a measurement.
{"formula": "BaAu3Sn", "space_group": "I4mm", "property": "Mössbauer parameters", "of": {"nucleus": "119Sn"}, "method": {"name": "r²SCAN", "program": "dft", "known_error": "In our tests its isomer shifts missed 27 measured ones by 0.12 mm/s on average, and its splittings were typically a quarter off, and too large for tin(II)."}, "notes": ["The parameters are for atoms at rest. Velocities are for the γ ray of 23.87 keV. The splitting has the sign of eQVzz, for the excited level's tabulated quadrupole moment Q of −132 mb (Stone, IAEA, INDC(NDS)-0833, 2021).", "The isomer shift is against CaSnO₃ or SnO₂, from the density at the nucleus by a straight line that is fitted to the measured shifts of 27 sites. How well it ranks similar crystals hasn't been tested.", "Spin–orbit coupling is left out, which can move the gradients at and beside Au and Sn. In our tests it moved some heavy elements' by next to nothing, and Bi's in Bi₂Se₃ by over half."], "values": {"sites": {"Sn": {"isomer_shift_mm_per_s": 1.89, "quadrupole_splitting_mm_per_s": 0.1, "Vzz_1e21_V_per_m2": -1.23, "asymmetry": 0, "Vzz_axis": "along c (towards a neighbouring Au)"}}}, "structure": {"cell": {"a": 5.021, "c": 10.157}, "sites": [["Ba", "2a", 0, 0, 0], ["Au", "2a", 0, 0, 0.3735], ["Au", "4b", 0, 0.5, 0.2446], ["Sn", "2a", 0, 0, 0.638]], "relaxed_in": "r²SCAN", "starting_structure": "a guess, made by putting other elements into another crystal's structure, and relaxing or resizing it with learned potentials"}, "ground_state": {"method": "r²SCAN", "program": "dft", "energy_above_hull_meV_per_atom": 15, "magnetic_order": "none"}, "notes_on_the_results": {"notes": ["At Sn, a coarser mesh of k-points changes the quadrupole splitting by 0.02 mm/s.", "By Löwdin's projections, Sn's valence shell holds 1.50 s and 3.05 p electrons, of which the p orbital along the axis of Vzz holds 1.04 electrons, and the two across it 1.00 each on average. These counts move charge from anions to cations, so they compare only between sites with like neighbours, and to about 0.03 electron. In our tests an imbalance of under 0.2 electron followed the gradient poorly. In a few test crystals an s electron was worth about +3.6 mm/s of shift, and a p electron −0.4."]}, "run_times": {"this_property": ["r²SCAN single point with electric field gradients, 2 runs (5 atoms): 31 s (1,600 k-points) and 48 s (3,200 k-points) on 4 vCPUs (AMD EPYC).", "r²SCAN single point (5 atoms, 800 k-points): 24 s on 4 vCPUs (AMD EPYC).", "Together these used 6.9 vCPU-minutes."]}}